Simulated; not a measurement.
{"formula": "La3Pd4Zn4", "space_group": "Immm", "property": "Raman spectrum", "method": {"name": "harmonic modes at Γ, from force constants by perturbation theory in r²SCAN", "program": "The DFT code, with our own scripts for the modes and their symmetries", "known_error": "In our tests on 8 metals, half of 23 measured Raman lines were met within 2.1%, but three were 13 to 15% off."}, "notes": ["The lines' areas aren't calculated.", "The k-points can move a metal's low modes far: in our tests a denser mesh raised one by half in one metal, and made a large imaginary one real in another."], "caution": "Some of these results are doubtful; see the notes after them.", "structure": {"cell": {"a": 4.198, "b": 7.426, "c": 14.443}, "sites": [["La", "2a", 0, 0, 0], ["La", "4j", 0.5, 0, 0.3697], ["Pd", "4h", 0, 0.1981, 0.5], ["Pd", "4i", 0, 0, 0.2162], ["Zn", "8l", 0, 0.3103, 0.3272]], "relaxed_in": "r²SCAN", "starting_structure": "a calculated one from the Materials Project"}, "values": {"lines_allowed_by_symmetry": 15, "strongest_line_cm-1": null, "strongest_line_percent_of_area": null, "strongest_line_efficiency_1e-9_per_cm_per_sr": null, "total_efficiency_1e-9_per_cm_per_sr": null, "lines": [{"frequency_cm-1": 48, "symmetry": "B2g", "kinetic_energy_and_motion": "La 40%, Zn 37%, Pd 23%"}, {"frequency_cm-1": 54, "symmetry": "B3g", "kinetic_energy_and_motion": "Zn 48%, La 43%"}, {"frequency_cm-1": 74, "symmetry": "Ag", "kinetic_energy_and_motion": "Pd 69%, La 23%"}, {"frequency_cm-1": 77, "symmetry": "B3g", "kinetic_energy_and_motion": "Pd 65%, Zn 20%, La 15%"}, {"frequency_cm-1": 80, "symmetry": "B1g", "kinetic_energy_and_motion": "Pd 100%"}, {"frequency_cm-1": 89, "symmetry": "Ag", "kinetic_energy_and_motion": "Zn 54%, Pd 38%"}, {"frequency_cm-1": 99, "symmetry": "B2g", "kinetic_energy_and_motion": "La 56%, Pd 34%"}, {"frequency_cm-1": 114, "symmetry": "B3g", "kinetic_energy_and_motion": "Pd 73%, La 19%"}, {"frequency_cm-1": 122, "symmetry": "Ag", "kinetic_energy_and_motion": "Pd 71%, La 23%"}, {"frequency_cm-1": 125, "symmetry": "B3g", "kinetic_energy_and_motion": "Zn 45%, Pd 35%, La 20%"}, {"frequency_cm-1": 138, "symmetry": "Ag", "kinetic_energy_and_motion": "Zn 43%, La 37%, Pd 20%"}, {"frequency_cm-1": 140, "symmetry": "B1g", "kinetic_energy_and_motion": "Zn 100%"}, {"frequency_cm-1": 177, "symmetry": "B3g", "kinetic_energy_and_motion": "Zn 80%, Pd 18%"}, {"frequency_cm-1": 179, "symmetry": "Ag", "kinetic_energy_and_motion": "Zn 89%"}, {"frequency_cm-1": 182, "symmetry": "B2g", "kinetic_energy_and_motion": "Zn 53%, Pd 43%"}], "optical_modes_by_where_symmetry_allows_them": {"Raman": "5Ag + 2B1g + 3B2g + 5B3g", "infrared": "5B1u + 5B2u + 4B3u", "neither Raman nor infrared": "Au"}}, "ground_state": {"method": "r²SCAN", "program": "dft", "energy_above_hull_meV_per_atom": 0, "magnetic_order": "none"}, "notes_on_the_results": {"notes": ["In r²SCAN the crystal has no gap, so any laser would be in resonance.", "A separate calculation of its harmonic spectrum, by frozen waves, found no imaginary mode at its own wavevectors."]}, "run_times": {"this_property": ["r²SCAN DFPT Γ-point phonons with their ground state (11 atoms, 432 k-points): 41 min on 16 vCPUs (AMD EPYC)."]}}